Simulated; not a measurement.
{"formula": "La3GaN", "space_group": "Pm-3m", "property": "electric field gradients and quadrupole couplings", "method": {"name": "r²SCAN+rVV10", "program": "dft", "known_error": "In our tests on 74 crystals, 83 quadrupole couplings of various elements lay typically 10% from the measured ones, and within 25% four times in five, though small ones can be far off."}, "notes": ["The gradients are for atoms at rest. Vzz is the tensor's principal value of largest size. A coupling is the size of eQVzz/h, for the isotope's tabulated quadrupole moment Q (Stone, IAEA, INDC(NDS)-0833, 2021)."], "values": {"sites": {"La": {"Vzz_1e21_V_per_m2": -28.4, "asymmetry": 0.0, "Vzz_axis": "along ⟨100⟩ (towards a neighbouring N)", "isotope": "139La", "quadrupole_coupling_size_MHz": 142, "highest_NQR_line_MHz": 30.3}, "Ga": {"Vzz_1e21_V_per_m2": 0.0}, "N": {"Vzz_1e21_V_per_m2": 0.0}}}, "structure": {"cell": {"a": 5.049}, "sites": [["La", "3c", 0, 0.5, 0.5], ["Ga", "1a", 0, 0, 0], ["N", "1b", 0.5, 0.5, 0.5]], "relaxed_in": "r²SCAN+rVV10", "starting_structure": "a calculated one from the Alexandria database"}, "ground_state": {"method": "r²SCAN+rVV10", "program": "dft", "energy_above_hull_meV_per_atom": 0, "magnetic_order": "none"}, "notes_on_the_results": {"notes": ["Among the atoms of La, Vzz lies along 3 different directions."]}, "run_times": {"this_property": ["r²SCAN+rVV10 single point with electric field gradients, 2 runs (5 atoms): 19 s (1,458 k-points) and 28 s (3,456 k-points) on 4 vCPUs (AMD EPYC)."]}}